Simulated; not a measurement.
{"formula": "Sc5HfAl2", "space_group": "Pbam", "property": "a calculation that gave no result", "of": {"calculation": "magnetocrystalline anisotropy", "settings": {"functional": "r2SCAN", "self-consistent": false}}, "method": {"name": "magnetocrystalline anisotropy, for the crystal as relaxed in r²SCAN", "program": "dft"}, "caution": "The crystal's structure or ground state is in some doubt; see the notes after the results.", "structure": {"cell": {"a": 6.26, "b": 12.513, "c": 4.397}, "sites": [["Sc", "2a", 0, 0, 0], ["Sc", "4g", 0.008, 0.2507, 0], ["Sc", "4h", 0.2503, 0.377, 0.5], ["Hf", "2c", 0, 0.5, 0], ["Al", "4h", 0.2428, 0.6233, 0.5]], "relaxed_in": "r²SCAN", "starting_structure": "a calculated one from the Alexandria database"}, "ground_state": {"method": "r²SCAN", "program": "dft", "energy_above_hull_meV_per_atom": 58, "magnetic_order": "ferromagnetic", "kind_of_order_is_decided_in_this_method": false}, "notes_on_the_results": {"notes": ["The anisotropy is not settled, since the spins' response to spin–orbit coupling could not be solved.", "The remaining notes are on the crystal's structure and ground state.", "The magnetic order is undecided, since the lowest states are too close to rank with confidence. DFT often gives a metal weak moments that the real one lacks, so this one's may not be real."]}, "run_times": {"this_calculation": ["r²SCAN single point with force-theorem magnetic anisotropy, stopped by an error (16 atoms, 120 k-points, spin-polarised): 2.9 min on 16 vCPUs (Intel Xeon)."]}}